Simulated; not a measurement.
{"formula": "Hg2CdGeF6", "space_group": "C2/m", "property": "refractive index and optical absorption", "method": {"name": "r²SCAN+rVV10 by independent particles, moved to HSE06's gap, without excitons, local fields, phonons or spin–orbit coupling", "program": "dft", "known_error": "In our tests on 54 crystals with direct gaps over 1.2 eV, it missed the refractive index measured below the gap by 3% on average, while Abbe numbers were about a quarter too high, and absorption near the edge was often only half the measured."}, "notes": ["Local fields would lower the index and the absorption most for light polarised perpendicular to its layers. In our tests on four layered semiconductors, that index less the one within the layers was 0.2 to 0.6 too high, so a large birefringence may be half the real one, and a small one many times too small or of the wrong sign. If p, d or f levels of Hg form a band edge, spin–orbit coupling mixes them, which can shrink the spread between polarisations.", "The onsets share the error of HSE06's gap. In our tests on 31 oxides and halides of Zn, Cd, Ga, In, Ge, Sn or Sb, HSE06's gap was nearly always narrower than the measured one, by 0.55 eV on average.", "Coordinates of k are in the reciprocal axes of the conventional cell.", "The remaining notes are on the crystal's structure and ground state.", "The gap of a halide in r²SCAN+rVV10 is typically 25 to 35% too narrow, by our tests."], "structure": {"cell": {"a": 11.544, "b": 5.817, "c": 4.929, "beta": 91.11}, "sites": [["Hg", "4i", 0.2185, 0, 0.8041], ["Cd", "2a", 0, 0, 0], ["Ge", "2d", 0, 0.5, 0.5], ["F", "4i", 0.3769, 0, 0.2806], ["F", "8j", 0.0687, 0.2789, 0.2962]], "relaxed_in": "r²SCAN+rVV10", "starting_structure": "a calculated one from the Alexandria database"}, "values": {"refractive_index_at_long_wavelengths": 1.92, "electronic_permittivity": 3.67, "refractive_index_at_589_nm": 2.0, "refractive_index_at_589_nm_by_polarisation": {"at 19° from c": 1.88, "along b": 1.94, "at 18° from a": 2.16}, "birefringence_at_long_wavelengths": 0.221, "birefringence_at_589_nm": 0.285, "abbe_number": 14, "onset_of_direct_absorption_at_1_per_μm_eV": 3.35, "onset_above_band_gap_eV": 0.15, "onset_of_direct_absorption_at_10_per_μm_eV": 4.25, "direct_absorption_at_589_nm_per_μm": 0, "efficiency_of_an_ideal_solar_cell_0.5_μm_thick_by_direct_absorption_percent": 1.9}, "ground_state": {"method": "r²SCAN+rVV10", "program": "dft", "energy_above_hull_meV_per_atom": 81, "magnetic_order": "none"}, "notes_on_the_results": {"notes": ["Every transition is moved up by 0.56 eV, which makes the least direct gap 3.34 eV, as in HSE06. The band gap in HSE06 is 3.20 eV, and without phonons nothing is absorbed between the two.", "The transition across r²SCAN+rVV10's least direct gap, at a point near k = (1, 0.22, 0), is allowed: its Kane energy 2|p|²/m is 1.20 eV, as a mean over polarisations.", "Some polarisation reaches 1 per μm at 3.34 eV, and at 3.44 eV all of them do, a spread of 0.10 eV. The first polarisation lies along b and the last at 40° from a, 90° apart.", "Up to 10 eV, the mean ε₂, smoothed by 0.1 eV, has peaks of 5.8 at 4.6 eV, 4.3 at 5.7 eV and 3.5 at 6.7 eV.", "Sunlight (AM1.5G) offers 1.1 mA/cm² above the band gap of 3.20 eV, of which a film 500 nm thick on a mirror, with no reflection at its front, absorbs 0.7 by direct transitions. With only the radiative loss of a perfect absorber with that gap, a film's efficiency would be 1.9%."]}, "run_times": {"this_property": ["HSE06 single point with band energies (10 atoms, 60 k-points, bands at 8 k-points): 13 s on 16 vCPUs (Intel Xeon).", "r²SCAN+rVV10 single point with independent-particle optics (10 atoms, 96 k-points, 48-point k-mesh for the optics, 93 bands, k·p interpolation between the k-points): 84 s on 4 vCPUs (Intel Xeon).", "r²SCAN+rVV10 single point with independent-particle optics (10 atoms, 96 k-points, 1 k-point for the optics, 18 empty bands): 32 s on 4 vCPUs (Intel Xeon).", "Together these used 11 vCPU-minutes."]}}